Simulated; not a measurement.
{"formula": "Ir2AuIn4", "space_group": "R-3m", "property": "plasma frequency and Fermi velocity", "method": {"name": "r²SCAN", "program": "The DFT code and BoltzTraP2 26.3.1", "known_error": "In our tests on 28 metals, its plasma frequencies missed the measured ones by 13% in the median and were mostly too high, most of all in the magnets Fe and FeSn, at 1.7 and 2.6 times the measured."}, "notes": ["BoltzTraP2 interpolated the bands from 144 irreducible k-points. The sums over the Fermi surface are at 300 K, without spin–orbit coupling. The plasma frequency is Drude's, unscreened. All electrons are taken to have one mean free path λ, which isn't calculated. Correlations that make electrons heavier are left out."], "values": {"plasma_frequency_eV": 4.74, "rms_fermi_velocity_1e5_m_per_s": 6.46, "resistivity_times_mean_free_path_1e-16_ohm_m2": 15.1, "lowest_plasma_frequency_eV": 4.22, "highest_plasma_frequency_eV": 4.98, "resistivity_times_mean_free_path_along_best_axis_1e-16_ohm_m2": 14.4, "resistivity_times_mean_free_path_along_worst_axis_1e-16_ohm_m2": 16.6}, "structure": {"cell": {"a": 4.283, "c": 28.35}, "sites": [["Ir", "6c", 0, 0, 0.0969], ["Au", "3a", 0, 0, 0], ["In", "6c", 0, 0, 0.1963], ["In", "6c", 0, 0, 0.39]], "relaxed_in": "r²SCAN", "starting_structure": "a calculated one from the Alexandria database"}, "ground_state": {"method": "r²SCAN", "program": "dft", "energy_above_hull_meV_per_atom": 61, "magnetic_order": "none"}, "notes_on_the_results": {"notes": ["The plasma frequency is 4.98 eV in the ab plane and 4.22 along c, with a root mean square of 4.74. On their own k-mesh, these sums have 0.44 states per eV and atom at the Fermi level.", "The resistivity times λ is 14.4 × 10⁻¹⁶ Ω m² in the ab plane and 16.6 along c, with a harmonic mean of 15.1."]}, "run_times": {"this_property": ["r²SCAN single point with band energies, 2 runs (7 atoms, 392 k-points): 15 s (bands at 66 k-points) and 19 s (bands at 144 k-points) on 4 vCPUs (AMD EPYC).", "r²SCAN single point with band energies (7 atoms, 392 k-points, bands at 320 k-points): 14 s on 16 vCPUs (AMD EPYC).", "BoltzTraP2, band interpolation and Boltzmann transport, 2 runs (7 atoms, 5 bands): 6 s (66 irreducible k-points) and 7 s (144 irreducible k-points) on 4 vCPUs (AMD EPYC).", "Together these used 6.9 vCPU-minutes."]}}